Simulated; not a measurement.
{"formula": "VSbO4", "space_group": "Pnna", "property": "relaxed structure and formation energy", "method": {"name": "r²SCAN", "program": "dft", "known_error": "On oxides and halides in our tests, it missed measured formation enthalpies by 0.07 eV per atom and volumes by 1% on average. Its competing phases and elements may have used any of our builds. Put on one zero, their energies agreed within 0.13 meV per atom in nine of ten, but about one magnetic run in fifty ended in another state."}, "notes": ["A learned potential took the relaxation's first steps, and DFT finished it. No distortion of lower symmetry was looked for, except any that an order of spins or orbitals brings, so the crystal may be unstable against one.", "The values with spin–orbit coupling rest on a further run, with no atom moved. All the others leave it out.", "The hull is built from a list of measured and predicted phases of these elements, in the same method. Most of those were relaxed by a learned potential and then loosely by DFT, which in a few left the potential's cell as it was.", "In our tests the cohesive energies of 22 transition metals missed by 0.4 eV per atom on average, and a compound carries its elements' errors in proportion.", "A label such as O1 counts that element's sites, in the structure's order.", "The formation energy is relative to bcc V, rhombohedral Sb and O₂ molecules.", "The gap in r²SCAN is typically 20 to 30% too narrow, by our tests."], "caution": "Some of these results are doubtful; see the notes after them.", "structure": {"cell": {"a": 5.531, "b": 11.317, "c": 4.79}, "sites": [["V", "4d", 0.1555, 0.25, 0.25], ["Sb", "4c", 0.25, 0, 0.7019], ["O", "8e", 0.0789, 0.0986, 0.4105], ["O", "8e", 0.1602, 0.7021, 0.4982]], "relaxed_in": "r²SCAN", "before_relaxation": {"source": "a guess, made by putting other elements into another crystal's structure, and relaxing or resizing it with learned potentials", "space_group": "Pnna", "cell": {"a": 5.517, "b": 11.275, "c": 4.788}, "sites": [["V", "4d", 0.1549, 0.25, 0.25], ["Sb", "4c", 0.25, 0, 0.7038], ["O", "8e", 0.0795, 0.0981, 0.4106], ["O", "8e", 0.1583, 0.701, 0.501]]}}, "values": {"formation_energy_eV_per_atom": -2.056, "energy_above_hull_meV_per_atom": 22, "cohesive_energy_eV_per_atom": 5.15, "band_gap_eV": 1.62, "gap_is_direct": false, "least_direct_gap_eV": 1.77, "density_g_per_cm3": 5.24, "volume_Å3_per_atom": 12.49, "magnetic_order": "none", "formation_energy_with_spin_orbit_eV_per_atom": -2.049, "band_gap_with_spin_orbit_eV": 1.61, "least_direct_gap_with_spin_orbit_eV": 1.77, "dimensions_of_bonding": 3, "is_polar": false, "nearest_neighbours_Å": {"V–O": 1.66, "Sb–O": 2.02}, "neighbours": {"V": "6 O (2 at 1.66, 2 at 1.92 and 2 at 2.19 Å, the nearest two 104° apart) [VO₆ octahedron, uneven bonds, angles 74 to 104°]", "Sb": "6 O (2 at 2.02, 2 at 2.20 and 2 at 2.75 Å)", "O1": "1 V at 1.92 Å and 2 Sb at 2.02 and 2.20 Å", "O2": "2 V at 1.66 and 2.19 Å (144° apart) and 1 Sb at 2.75 Å"}, "shortest_distances_of_other_pairs_Å": {"Sb–Sb": 3.37, "V–Sb": 3.6, "V–V": 3.66}, "lowest_mixture_of_other_formulas": [{"formula": "V9Sb7O32", "space_group": "P-1", "share_of_atoms": 0.889, "formation_energy_eV_per_atom": -2.145, "structure_is_from": "the Materials Project"}, {"formula": "SbO2", "space_group": "C2/c", "share_of_atoms": 0.111, "formation_energy_eV_per_atom": -1.499, "structure_is_from": "the Materials Project"}], "energy_above_that_mixture_meV_per_atom": 17}, "measured": ["Measured on SbVO4 (P42/mnm): density 5980 kg/m³.", "Measured on SbVO4 (P42/mnm): density 5980 kg/m³, or 5.98 g/cm³."], "notes_on_the_results": {"notes": ["In a separate calculation of its elastic constants at 0 K, a strain lowered the structure's energy, so it came out mechanically unstable. These values are for it undistorted.", "Through its 6 O, V shares edges with 2 Sb, and corners with 4 V (V–O–V 144°) and 4 Sb. Through its 6 O, Sb shares edges with 2 V and 2 Sb, and corners with 4 V.", "The crystal lies 22 meV per atom above another structure of this formula, one from the Materials Project in space group I4_1md. That structure has a formation energy of −2.078 eV per atom and 11.0 Å³ per atom, and is listed with 12 atoms in its primitive cell. On its own mesh of k-points, that structure's gap is 0.1 eV in r²SCAN (a full calculation may find another magnetic order, and a gap that differs by about 1 eV). The Materials Project or the COD lists a sample in that space group.", "The relaxed crystal is itself among the listed phases, one built by analogy with a form of NbSbO₄.", "No moments survive from a start with parallel spins.", "The band gap is indirect, from a point near k = (0, 0, 0.14) to a point near k = (0.5, 0.11, 0.5). The least direct gap lies at Γ. Here k is in the reciprocal axes of the conventional cell."]}, "run_times": {"relaxation_and_ground_state": ["The learned potential PET-OMat, first guess at the structure, which DFT may not use (24 atoms): 10 s on 4 vCPUs (AMD EPYC).", "r²SCAN single point, 2 runs (24 atoms): 10 s (24 k-points) and 19 s (36 k-points, spin-polarised) on 4 vCPUs (AMD EPYC).", "r²SCAN single point (24 atoms, 144 k-points): 11 s on 16 vCPUs (AMD EPYC).", "r²SCAN relaxation (24 atoms, 36 k-points, 8 steps): 11 s on 16 vCPUs (AMD EPYC).", "r²SCAN single point with band energies, 2 runs (24 atoms, 32 k-points): 9 s (bands at 34 k-points) and 11 s (bands at 71 k-points) on 16 vCPUs (AMD EPYC).", "r²SCAN single point with band energies (24 atoms, 32 k-points, bands at 8 k-points): 14 s on 4 vCPUs (AMD EPYC).", "r²SCAN+SOC single point with band energies, 2 runs (24 atoms, 24 k-points, bands at 15 k-points): 15 to 17 s each on 16 vCPUs (AMD EPYC).", "Together these used 23 vCPU-minutes."]}}